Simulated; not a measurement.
{"formula": "CsCu2NiCl8", "space_group": "P-3", "property": "band gap", "method": {"name": "HSE06, without phonons or spin–orbit coupling", "program": "dft", "known_error": "In our tests HSE06 and r²SCAN disagreed on which magnets are half-metals, as on Co₂MnSi and Co₂FeSi, and we have no test of one spin's gap against measurement."}, "notes": ["HSE06 exaggerates a metal's splitting of the spins, and can make a half-metal of one that really has no such gap, or no moments.", "The calculation keeps the crystal's symmetry, so it could miss a gap that needs orbitals or charges to order, or atoms to pair.", "The remaining notes are on the crystal's structure and ground state.", "r²SCAN binds monovalent Cu in halides too weakly against divalent Cu and the metal, by 0.3 to 0.5 eV for each Cu atom in our tests against measurement. So it makes the real CuCl, CuBr and CuI unstable, and halides with less Cu too stable.", "r²SCAN+U+rVV10 can choose the wrong magnetic order, or give one to a crystal that really has none."], "caution": "The crystal's structure or ground state is in some doubt; see the notes after the results.", "values": {"band_gap_eV": 0.0, "gap_of_one_spin_eV": 4.03, "sizes_of_the_largest_moments_within_atomic_spheres_μB": {"Ni": 1.54, "Cu": 0.69, "Cl": 0.2}}, "structure": {"cell": {"a": 6.151, "c": 8.778}, "sites": [["Cs", "1a", 0, 0, 0], ["Cu", "2d", "1/3", "2/3", 0.2931], ["Ni", "1b", 0, 0, 0.5], ["Cl", "2d", "1/3", "2/3", 0.0444], ["Cl", "6g", -0.0182, 0.3049, 0.3419]], "relaxed_in": "r²SCAN+U+rVV10 (U = 2.4 eV on Ni)", "starting_structure": "a calculated one from the Alexandria database"}, "ground_state": {"method": "r²SCAN+U+rVV10", "program": "dft", "energy_above_hull_meV_per_atom": 110, "band_gap_eV": 0.0, "magnetic_order": "ferrimagnetic", "kind_of_order_is_decided_in_this_method": false}, "notes_on_the_results": {"notes": ["It is a half-metal in HSE06: the majority spin has a gap of 4.03 eV, with the Fermi level about 0.4 eV above the gap's lower edge.", "In r²SCAN+U+rVV10 it is a half-metal too.", "The remaining notes are on the crystal's structure and ground state.", "The magnetic order is undecided, since the lowest states are too close to rank with confidence.", "The crystal comes out as a metal with its U, which suits insulators: a U favours moments, and an order of charges or orbitals that would open a gap can be missed."]}, "run_times": {"this_property": ["HSE06 single point with band energies, 2 runs (12 atoms, 48 k-points, bands at 9 k-points, spin-polarised): 51 to 85 s each on 16 vCPUs.", "PBEsol+U single point, 2 runs (12 atoms, 12 k-points, spin-polarised): 10 s each on 4 vCPUs (Intel Xeon).", "PBEsol+U search for the lowest filling of the orbitals (12 atoms, 12 k-points, spin-polarised, light settings): 13 s on 4 vCPUs (Intel Xeon).", "Together these used 38 vCPU-minutes."]}}